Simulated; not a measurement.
{"formula": "Ba2LuNbO6", "space_group": "Fm-3m", "property": "electric field gradients and quadrupole couplings", "method": {"name": "r²SCAN", "program": "dft", "known_error": "In our tests on 74 crystals, 83 quadrupole couplings of various elements lay typically 10% from the measured ones, and within 25% four times in five, though small ones can be far off."}, "notes": ["The gradients are for atoms at rest. Vzz is the tensor's principal value of largest size. A coupling is the size of eQVzz/h, for the isotope's tabulated quadrupole moment Q (Stone, IAEA, INDC(NDS)-0833, 2021).", "Spin–orbit coupling is left out, which can move the gradients at and beside Lu. In our tests it moved some heavy elements' by next to nothing, and Bi's in Bi₂Se₃ by over half.", "The remaining notes are on the crystal's structure and ground state.", "In a wide-gap oxide of Ti, V, Nb, Ta, Mo or W, the gap in r²SCAN is typically 0 to 15% below the measured edge of absorption, by our tests."], "structure": {"cell": {"a": 8.386}, "sites": [["Ba", "8c", 0.25, 0.25, 0.25], ["Lu", "4a", 0, 0, 0], ["Nb", "4b", 0.5, 0.5, 0.5], ["O", "24e", 0.2619, 0, 0]], "relaxed_in": "r²SCAN", "starting_structure": "a calculated one from the Materials Project"}, "values": {"sites": {"Ba": {"Vzz_1e21_V_per_m2": 0.0}, "Lu": {"Vzz_1e21_V_per_m2": 0.0}, "Nb": {"Vzz_1e21_V_per_m2": 0.0}, "O": {"Vzz_1e21_V_per_m2": -0.57, "asymmetry": 0.0, "Vzz_axis": "along ⟨100⟩ (along its bonds to Lu and Nb)", "isotope": "17O", "quadrupole_coupling_size_MHz": 0.352, "highest_NQR_line_MHz": 0.106}}}, "ground_state": {"method": "r²SCAN", "program": "dft", "energy_above_hull_meV_per_atom": 0, "magnetic_order": "none"}, "notes_on_the_results": {"notes": ["Among the atoms of O, Vzz lies along 3 different directions.", "By Löwdin's projections, O's p orbital along the axis of Vzz holds 1.65 electrons, and the two across it 1.66 each on average. These counts move charge from anions to cations, so they compare only between sites with like neighbours, and to about 0.03 electron. In our tests an imbalance of under 0.2 electron followed the gradient poorly."]}, "run_times": {"this_property": ["r²SCAN single point with electric field gradients (10 atoms, 7×7×7 k-mesh): 8 s on 4 vCPUs (AMD EPYC).", "r²SCAN single point (10 atoms, 7×7×7 k-mesh): 7 s on 4 vCPUs (AMD EPYC).", "Together these used 60 vCPU-seconds."]}}